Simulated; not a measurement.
{"material": "amorphous Al₀.₅Zr₀.₅O₁.₂₇N₀.₃₂ on monolayer MoTe₂", "family": "amorphous insulators on monolayer channels", "design": {"channel": "MoTe2", "host": "Al", "guest": "Zr", "share": 0.5, "nitrogen": 0.2}, "what": "one periodic stack of amorphous Al₀.₅Zr₀.₅O₁.₂₇N₀.₃₂ and monolayer MoTe₂, with two interfaces", "formula": "Al30Mo12Zr30H8N20O79Te24", "method": "A stack is periodic, with one perfect trigonal prismatic sheet of 12 formula units between the two faces of a film of the insulator. The film was melted and quenched alone by the learned potential PET-MAD, with every mass set to 25 u, and four hydrogens on each face, which extra anions balance (two H₂O in an oxide). Restraints kept it within 21 Å, the anions apart, and each hydrogen on an anion near its face. That potential, with D3's dispersion, laid the sheet on the film and set the stack's height. Then r²SCAN+rVV10 relaxed its atoms for up to about eight steps at Γ, and r²SCAN at one other k-point lined up the sheet and the film's middle by the potentials at their atoms. The insulator's edges are medians over 6 cells of the glass alone, which PET-MAD quenched and r²SCAN relaxed. They are from PBE0 with 1/ε∞ of exact exchange, in one snapshot of PET-MAD's zero-point and 300 K vibrations. The sheet is cut from the 2H crystal, as r²SCAN+rVV10 relaxes that. Its edges are the free sheet's in HSE06, each moved as spin–orbit coupling moves r²SCAN's. The code is our DFT code, but for the crystal, the spin–orbit shifts and the glass's ε∞, which are VASP's.", "check_against_measurements": {"summary": "This method failed its check, against 20 barriers for holes by photoemission on MoS₂ and WS₂ of one or more layers. A change of insulator was 1.31 eV off (root mean square), where 0.5 was allowed and predicting no change gives 1.28. The values were 1.0 eV off, and the worst, one each of TiO₂ and ZnO, 2.5 eV. Three changes of channel on silica were 0.95 eV off, against 0.57. Six conduction edges by internal photoemission were from 0.4 eV too low to 1.4 eV too high. These figures are from before hydrogen was tethered to the anions in the melt. The channel's gap, which the barrier for electrons subtracts, is unchecked, as are the density, the permittivity and the bonds.", "properties": {}}, "caveats": ["The barriers rest on the dipoles of the film's faces, which the potential and the assumed amount of hydrogen set, and the standard errors leave that out. The potential feels no long-range field, and nothing keeps a film unpolarised. So a stack's barriers are for the film's middle, between faces whose own can differ by 2 eV. An insulator that is grown on a sheet may meet it quite differently, and its screening of the sheet's gap isn't included.", "A stack has a gap if r²SCAN gives it over 0.3 eV at its one k-point. The others are averaged in, and the mean is unsound if they are the majority.", "By our own rule, a cell is partly crystallised if its cations' strongest Bragg peak is over half a perfect crystal's. Glassy ones have 0.15 to 0.4 of it, and some lie between.", "The hybrid's gaps of these glasses can miss those of real films by about 2 eV either way. Silica's is 9.9 eV against a measured 8.9 (Afanas'ev and Stesmans, 2000).", "The quick quench leaves defects in some films, such as molecules of water, or silicon with under four anions."], "this_stack": {"electron_barrier_ev": 1.686, "hole_barrier_ev": 1.864, "r2scan_gap_at_one_k_point_ev": 1.473}, "mean_of_all_stacks": {"electron_barrier_ev": 1.248, "hole_barrier_ev": 2.3, "percent_with_a_gap": 93.75}, "partly_crystallised": false, "strongest_bragg_peak_of_the_cations": 0.191, "closest_pair_across_without_hydrogen": {"atoms": "Te–O", "angstrom": 2.83}, "hydrogens_on_no_anion": 0, "oxygens_with_two_or_more_hydrogens": 0, "quench_ps": 14.4, "structure_from_learned_potential": {"lattice_angstrom": [[12.271, 0.0, 0.0], [-6.135, 10.627, 0.0], [0.0, 0.0, 25.744]], "sites_fractional": [["Mo", 0.1754, 0.69, 0.0655], ["Te", 0.8444, 0.3594, 0.9938], ["Te", 0.8407, 0.3545, 0.1336], ["Mo", 0.342, 0.0229, 0.0643], ["Te", 0.009, 0.6887, 0.9955], ["Te", 0.0084, 0.6906, 0.1355], ["Mo", 0.175, 0.1894, 0.0644], ["Te", 0.8411, 0.8537, 0.9948], ["Te", 0.8447, 0.8592, 0.1334], ["Mo", 0.3428, 0.5233, 0.0662], ["Te", 0.0089, 0.1895, 0.9941], ["Te", 0.0068, 0.1887, 0.1333], ["Mo", 0.5085, 0.8573, 0.0644], ["Te", 0.1775, 0.5239, 0.9957], ["Te", 0.1744, 0.5224, 0.1349], ["Mo", 0.5086, 0.3565, 0.0653], ["Te", 0.1752, 0.0226, 0.9946], ["Te", 0.1756, 0.0229, 0.1343], ["Mo", 0.6774, 0.6888, 0.0663], ["Te", 0.3423, 0.3576, 0.9956], ["Te", 0.3412, 0.3551, 0.135], ["Mo", 0.8414, 0.0231, 0.0632], ["Te", 0.5118, 0.6886, 0.9974], ["Te", 0.5107, 0.6925, 0.1352], ["Mo", 0.675, 0.1927, 0.0619], ["Te", 0.3414, 0.8552, 0.9948], ["Te", 0.3428, 0.8572, 0.1347], ["Mo", 0.8427, 0.5234, 0.0656], ["Te", 0.5061, 0.1901, 0.9938], ["Te", 0.5095, 0.1888, 0.1335], ["Mo", 0.0095, 0.8563, 0.0643], ["Te", 0.6768, 0.5228, 0.9961], ["Te", 0.6751, 0.521, 0.1362], ["Mo", 0.0088, 0.3562, 0.0642], ["Te", 0.6741, 0.0224, 0.9934], ["Te", 0.6753, 0.0286, 0.131], ["N", 0.3284, 0.4213, 0.7103], ["N", 0.4896, 0.6329, 0.5457], ["O", 0.0953, 0.9058, 0.4463], ["O", 0.1671, 0.9719, 0.7335], ["O", 0.6963, 0.9271, 0.7573], ["O", 0.7948, 0.0696, 0.3983], ["O", 0.8382, 0.5413, 0.4315], ["Al", 0.2628, 0.9802, 0.4534], ["Zr", 0.5172, 0.5363, 0.4902], ["O", 0.6172, 0.3137, 0.4842], ["N", 0.9141, 0.7092, 0.5205], ["Zr", 0.1912, 0.8238, 0.3378], ["O", 0.8954, 0.0575, 0.8288], ["Zr", 0.791, 0.2754, 0.7143], ["Al", 0.4345, 0.7917, 0.2993], ["O", 0.6372, 0.3356, 0.7278], ["O", 0.4795, 0.2333, 0.5996], ["Al", 0.7229, 0.4631, 0.7724], ["N", 0.5962, 0.5364, 0.772], ["O", 0.4674, 0.2932, 0.3592], ["Al", 0.6225, 0.7614, 0.5744], ["Zr", 0.5361, 0.9446, 0.7659], ["O", 0.5276, 0.6718, 0.695], ["Zr", 0.6256, 0.3923, 0.3117], ["O", 0.3552, 0.1039, 0.4096], ["N", 0.2481, 0.2681, 0.5533], ["O", 0.8867, 0.3764, 0.6463], ["N", 0.5381, 0.4347, 0.6581], ["O", 0.425, 0.1619, 0.708], ["Al", 0.5488, 0.2799, 0.6646], ["O", 0.3913, 0.9876, 0.7859], ["O", 0.014, 0.7287, 0.7228], ["O", 0.1073, 0.3766, 0.4374], ["Al", 0.7363, 0.6883, 0.7865], ["Al", 0.8709, 0.331, 0.5756], ["O", 0.4136, 0.7001, 0.8886], ["O", 0.8662, 0.466, 0.5486], ["N", 0.6031, 0.1037, 0.365], ["O", 0.5686, 0.2311, 0.2759], ["Al", 0.7469, 0.9333, 0.8226], ["N", 0.3221, 0.0958, 0.5107], ["O", 0.746, 0.9008, 0.3159], ["O", 0.8007, 0.156, 0.2838], ["Zr", 0.6845, 0.8505, 0.6844], ["Al", 0.9297, 0.0986, 0.6667], ["Al", 0.1213, 0.3118, 0.5798], ["Zr", 0.7515, 0.503, 0.5025], ["Al", 0.8187, 0.0288, 0.2695], ["O", 0.4992, 0.8234, 0.3616], ["O", 0.4014, 0.3586, 0.4509], ["Zr", 0.3509, 0.6727, 0.6977], ["Zr", 0.2138, 0.8419, 0.758], ["Al", 0.5065, 0.5173, 0.7108], ["O", 0.4696, 0.5761, 0.4141], ["Zr", 0.5121, 0.1537, 0.5379], ["Al", 0.5229, 0.4231, 0.8267], ["O", 0.0135, 0.2615, 0.3444], ["Zr", 0.5855, 0.9578, 0.4171], ["O", 0.89, 0.9103, 0.447], ["Al", 0.9784, 0.1498, 0.7772], ["Zr", 0.2893, 0.8332, 0.606], ["N", 0.8062, 0.7537, 0.3675], ["O", 0.8303, 0.6222, 0.805], ["O", 0.0169, 0.8507, 0.6332], ["O", 0.6415, 0.1406, 0.7693], ["O", 0.9387, 0.2555, 0.7428], ["O", 0.8683, 0.9374, 0.646], ["N", 0.516, 0.7005, 0.2823], ["O", 0.5441, 0.0772, 0.4662], ["O", 0.764, 0.7192, 0.2504], ["O", 0.2533, 0.5705, 0.5133], ["Zr", 0.8838, 0.7225, 0.3034], ["O", 0.5314, 0.9039, 0.6912], ["Al", 0.8762, 0.5086, 0.369], ["Zr", 0.9769, 0.887, 0.7021], ["O", 0.9751, 0.0508, 0.7259], ["O", 0.6157, 0.4899, 0.5517], ["O", 0.5156, 0.948, 0.266], ["O", 0.7823, 0.0922, 0.6707], ["O", 0.3524, 0.4792, 0.8175], ["Al", 0.6781, 0.7948, 0.2565], ["O", 0.4664, 0.9877, 0.5809], ["Al", 0.2739, 0.0686, 0.6843], ["Zr", 0.2045, 0.0764, 0.5792], ["N", 0.8756, 0.4732, 0.7448], ["O", 0.8117, 0.5697, 0.6378], ["Zr", 0.5545, 0.2081, 0.4151], ["O", 0.7018, 0.7081, 0.617], ["Zr", 0.1252, 0.2042, 0.375], ["O", 0.0964, 0.668, 0.6153], ["N", 0.0709, 0.8654, 0.295], ["O", 0.2257, 0.7979, 0.5309], ["O", 0.2827, 0.7994, 0.6973], ["O", 0.1374, 0.2667, 0.7756], ["Zr", 0.5943, 0.6952, 0.3627], ["O", 0.629, 0.8813, 0.6119], ["O", 0.2429, 0.6302, 0.3942], ["Al", 0.5205, 0.0785, 0.3019], ["Zr", 0.5061, 0.193, 0.7781], ["N", 0.0325, 0.9965, 0.5447], ["Al", 0.3374, 0.5907, 0.5708], ["O", 0.635, 0.1929, 0.6629], ["O", 0.2654, 0.973, 0.6309], ["O", 0.7151, 0.1905, 0.5663], ["O", 0.5384, 0.522, 0.8796], ["Zr", 0.9136, 0.7362, 0.4292], ["Al", 0.0403, 0.0017, 0.4752], ["O", 0.2656, 0.8573, 0.4166], ["O", 0.1683, 0.5437, 0.7034], ["O", 0.6874, 0.7678, 0.8303], ["Al", 0.8277, 0.9349, 0.3811], ["Al", 0.966, 0.6263, 0.7794], ["Zr", 0.634, 0.0518, 0.6213], ["O", 0.2708, 0.3916, 0.361], ["O", 0.5555, 0.5135, 0.3357], ["O", 0.8129, 0.5293, 0.3064], ["Zr", 0.2849, 0.7239, 0.4612], ["N", 0.6168, 0.9547, 0.8505], ["Al", 0.2893, 0.2313, 0.489], ["N", 0.2113, 0.1519, 0.3213], ["O", 0.0703, 0.5789, 0.4763], ["Al", 0.0966, 0.4505, 0.4938], ["N", 0.2334, 0.168, 0.6507], ["O", 0.7983, 0.7804, 0.73], ["O", 0.1134, 0.711, 0.8087], ["Zr", 0.9508, 0.5647, 0.6681], ["Al", 0.07, 0.0123, 0.3018], ["O", 0.2594, 0.4543, 0.6097], ["Zr", 0.3459, 0.3432, 0.6284], ["O", 0.0003, 0.6838, 0.3671], ["O", 0.7138, 0.3503, 0.3698], ["O", 0.1474, 0.1526, 0.4501], ["O", 0.7525, 0.8534, 0.5347], ["N", 0.0123, 0.3462, 0.546], ["Al", 0.6645, 0.5479, 0.6167], ["Al", 0.3371, 0.1359, 0.3437], ["O", 0.973, 0.0463, 0.2556], ["O", 0.3917, 0.2822, 0.8009], ["N", 0.0521, 0.2455, 0.6431], ["Zr", 0.4778, 0.6498, 0.8295], ["O", 0.6718, 0.8407, 0.42], ["Al", 0.738, 0.8021, 0.4723], ["Zr", 0.899, 0.8364, 0.5768], ["N", 0.2652, 0.7388, 0.2924], ["O", 0.422, 0.7414, 0.7758], ["Al", 0.2989, 0.3471, 0.7762], ["O", 0.4642, 0.8287, 0.4694], ["O", 0.3529, 0.7069, 0.6177], ["N", 0.6974, 0.638, 0.4651], ["O", 0.7159, 0.9302, 0.2216], ["O", 0.9812, 0.0225, 0.3555], ["O", 0.6233, 0.3557, 0.8249], ["Zr", 0.1383, 0.4572, 0.3711], ["O", 0.9538, 0.424, 0.361], ["Zr", 0.1281, 0.3632, 0.7034], ["Zr", 0.8217, 0.2196, 0.3537], ["O", 0.3559, 0.0131, 0.316], ["Zr", 0.0335, 0.6476, 0.5398], ["Al", 0.4224, 0.4218, 0.3823], ["H", 0.5879, 0.9582, 0.2455], ["H", 0.4658, 0.6132, 0.2665], ["H", 0.0039, 0.0742, 0.2207], ["H", 0.2412, 0.7383, 0.2543], ["H", 0.5581, 0.8968, 0.8786], ["H", 0.6498, 0.0438, 0.8639], ["H", 0.4845, 0.4861, 0.9095], ["H", 0.3287, 0.6618, 0.9014]]}, "structure_after_r2scan": {"lattice_angstrom": [[12.271, 0.0, 0.0], [-6.135, 10.627, 0.0], [0.0, 0.0, 25.744]], "sites_fractional": [["Mo", 0.2148, 0.7278, 0.0641], ["Te", 0.8837, 0.3961, 0.9926], ["Te", 0.8797, 0.3924, 0.1337], ["Mo", 0.381, 0.0604, 0.0634], ["Te", 0.0486, 0.7273, 0.9939], ["Te", 0.0478, 0.7273, 0.134], ["Mo", 0.2137, 0.2258, 0.064], ["Te", 0.8805, 0.8922, 0.9938], ["Te", 0.8827, 0.8944, 0.1337], ["Mo", 0.381, 0.5601, 0.0642], ["Te", 0.047, 0.226, 0.9939], ["Te", 0.0464, 0.2252, 0.1335], ["Mo", 0.5483, 0.8949, 0.064], ["Te", 0.2135, 0.5597, 0.9951], ["Te", 0.2139, 0.5602, 0.1339], ["Mo", 0.5477, 0.3934, 0.0633], ["Te", 0.214, 0.06, 0.9937], ["Te", 0.2148, 0.0597, 0.1339], ["Mo", 0.7174, 0.7263, 0.0651], ["Te", 0.3792, 0.3932, 0.995], ["Te", 0.3814, 0.393, 0.1338], ["Mo", 0.8801, 0.0593, 0.0634], ["Te", 0.5521, 0.7275, 0.9957], ["Te", 0.5483, 0.7268, 0.1333], ["Mo", 0.715, 0.231, 0.0614], ["Te", 0.3814, 0.8933, 0.9939], ["Te", 0.3815, 0.8946, 0.1339], ["Mo", 0.8825, 0.5597, 0.0638], ["Te", 0.5458, 0.2275, 0.9924], ["Te", 0.5486, 0.2273, 0.1327], ["Mo", 0.0483, 0.8939, 0.0636], ["Te", 0.7167, 0.5609, 0.9942], ["Te", 0.7147, 0.5571, 0.1342], ["Mo", 0.0464, 0.3925, 0.064], ["Te", 0.7141, 0.0606, 0.9933], ["Te", 0.7147, 0.0667, 0.1316], ["N", 0.3202, 0.4055, 0.7113], ["N", 0.4834, 0.6264, 0.5447], ["O", 0.0831, 0.8966, 0.4454], ["O", 0.1617, 0.962, 0.7336], ["O", 0.694, 0.9216, 0.757], ["O", 0.7811, 0.0606, 0.3976], ["O", 0.8264, 0.5333, 0.4316], ["Al", 0.2507, 0.9702, 0.4532], ["Zr", 0.5087, 0.5271, 0.4904], ["O", 0.6053, 0.3046, 0.4851], ["N", 0.9067, 0.7018, 0.5204], ["Zr", 0.1794, 0.817, 0.338], ["O", 0.8899, 0.0462, 0.8301], ["Zr", 0.7836, 0.2654, 0.7137], ["Al", 0.4219, 0.7835, 0.2992], ["O", 0.6324, 0.3258, 0.7271], ["O", 0.4676, 0.2224, 0.6002], ["Al", 0.7182, 0.4548, 0.7713], ["N", 0.5932, 0.5246, 0.7707], ["O", 0.4556, 0.2857, 0.3606], ["Al", 0.6152, 0.7542, 0.5747], ["Zr", 0.5328, 0.9376, 0.7665], ["O", 0.5212, 0.6607, 0.6967], ["Zr", 0.613, 0.385, 0.3119], ["O", 0.3421, 0.0945, 0.4098], ["N", 0.2353, 0.2533, 0.5555], ["O", 0.8786, 0.3693, 0.6461], ["N", 0.5287, 0.423, 0.6581], ["O", 0.4177, 0.1571, 0.7085], ["Al", 0.5414, 0.2704, 0.6644], ["O", 0.3877, 0.9803, 0.7853], ["O", 0.0078, 0.7202, 0.7223], ["O", 0.0966, 0.3685, 0.4374], ["Al", 0.7309, 0.6785, 0.7855], ["Al", 0.8655, 0.3252, 0.5758], ["O", 0.4081, 0.6922, 0.8904], ["O", 0.8588, 0.4583, 0.5484], ["N", 0.5906, 0.0968, 0.3654], ["O", 0.5545, 0.2234, 0.2769], ["Al", 0.7413, 0.9228, 0.8225], ["N", 0.3089, 0.0841, 0.5112], ["O", 0.7354, 0.8954, 0.315], ["O", 0.7898, 0.1515, 0.284], ["Zr", 0.678, 0.8399, 0.6849], ["Al", 0.9246, 0.0929, 0.6679], ["Al", 0.1149, 0.3051, 0.5814], ["Zr", 0.7424, 0.4939, 0.5031], ["Al", 0.8078, 0.0244, 0.269], ["O", 0.4877, 0.8155, 0.3614], ["O", 0.3887, 0.3492, 0.452], ["Zr", 0.3498, 0.6696, 0.6986], ["Zr", 0.209, 0.8336, 0.7588], ["Al", 0.4978, 0.5051, 0.7114], ["O", 0.4629, 0.5683, 0.4145], ["Zr", 0.4958, 0.1412, 0.5378], ["Al", 0.522, 0.4153, 0.8268], ["O", 0.0011, 0.253, 0.345], ["Zr", 0.5747, 0.9505, 0.4164], ["O", 0.8774, 0.9009, 0.4463], ["Al", 0.9725, 0.1409, 0.779], ["Zr", 0.2831, 0.8231, 0.606], ["N", 0.7916, 0.7444, 0.3665], ["O", 0.8252, 0.6133, 0.8044], ["O", 0.0174, 0.8528, 0.6313], ["O", 0.6371, 0.1327, 0.7688], ["O", 0.9318, 0.2458, 0.7442], ["O", 0.8623, 0.931, 0.647], ["N", 0.5047, 0.6938, 0.2814], ["O", 0.5301, 0.0681, 0.4663], ["O", 0.7546, 0.7168, 0.2496], ["O", 0.2463, 0.5628, 0.5134], ["Zr", 0.8714, 0.7142, 0.3022], ["O", 0.523, 0.8869, 0.6926], ["Al", 0.8636, 0.5008, 0.3689], ["Zr", 0.9736, 0.8822, 0.7014], ["O", 0.9708, 0.0443, 0.7268], ["O", 0.6083, 0.4817, 0.5524], ["O", 0.5046, 0.941, 0.2666], ["O", 0.7773, 0.0883, 0.6707], ["O", 0.3471, 0.4739, 0.8162], ["Al", 0.6666, 0.7903, 0.255], ["O", 0.4614, 0.9793, 0.5805], ["Al", 0.2685, 0.0583, 0.6846], ["Zr", 0.1881, 0.0593, 0.5804], ["N", 0.8703, 0.464, 0.7439], ["O", 0.8049, 0.5647, 0.6374], ["Zr", 0.5416, 0.2012, 0.4159], ["O", 0.6919, 0.6997, 0.6181], ["Zr", 0.1137, 0.1976, 0.3759], ["O", 0.0891, 0.6602, 0.6154], ["N", 0.0584, 0.8587, 0.2965], ["O", 0.2175, 0.7899, 0.5312], ["O", 0.2777, 0.7926, 0.6976], ["O", 0.1311, 0.2587, 0.7789], ["Zr", 0.5838, 0.6875, 0.3615], ["O", 0.6239, 0.8742, 0.6127], ["O", 0.2342, 0.6218, 0.3935], ["Al", 0.5079, 0.0707, 0.3021], ["Zr", 0.5012, 0.1851, 0.7783], ["N", 0.0195, 0.9854, 0.5435], ["Al", 0.331, 0.5825, 0.5708], ["O", 0.6259, 0.1821, 0.6623], ["O", 0.2635, 0.9645, 0.6314], ["O", 0.7137, 0.1835, 0.5664], ["O", 0.5366, 0.5165, 0.8782], ["Zr", 0.9008, 0.7276, 0.4285], ["Al", 0.0276, 0.9923, 0.474], ["O", 0.2551, 0.8481, 0.4168], ["O", 0.1686, 0.5382, 0.7048], ["O", 0.6794, 0.7568, 0.8287], ["Al", 0.8152, 0.9266, 0.3804], ["Al", 0.9608, 0.617, 0.7789], ["Zr", 0.6309, 0.046, 0.6194], ["O", 0.2593, 0.384, 0.3615], ["O", 0.5422, 0.5052, 0.335], ["O", 0.8005, 0.5213, 0.3066], ["Zr", 0.276, 0.7148, 0.4606], ["N", 0.6114, 0.9449, 0.8505], ["Al", 0.2767, 0.2212, 0.4904], ["N", 0.1994, 0.1452, 0.3219], ["O", 0.0619, 0.5704, 0.476], ["Al", 0.0895, 0.4433, 0.494], ["N", 0.2155, 0.1483, 0.6513], ["O", 0.7945, 0.7729, 0.7296], ["O", 0.1081, 0.7011, 0.8083], ["Zr", 0.9432, 0.5571, 0.6679], ["Al", 0.0576, 0.0059, 0.3025], ["O", 0.257, 0.4462, 0.6091], ["Zr", 0.3324, 0.3261, 0.6308], ["O", 0.9871, 0.6755, 0.3671], ["O", 0.7004, 0.3433, 0.3705], ["O", 0.1361, 0.1441, 0.4507], ["O", 0.7447, 0.8451, 0.535], ["N", 0.0082, 0.3419, 0.5473], ["Al", 0.6551, 0.539, 0.6173], ["Al", 0.3255, 0.1287, 0.344], ["O", 0.9638, 0.0449, 0.2563], ["O", 0.388, 0.2751, 0.8028], ["N", 0.0494, 0.2422, 0.6456], ["Zr", 0.472, 0.6419, 0.8311], ["O", 0.6598, 0.8313, 0.4197], ["Al", 0.7258, 0.7943, 0.4723], ["Zr", 0.8897, 0.8266, 0.5763], ["N", 0.2523, 0.7315, 0.2922], ["O", 0.418, 0.735, 0.7772], ["Al", 0.2925, 0.3367, 0.7782], ["O", 0.4546, 0.8205, 0.4692], ["O", 0.3479, 0.6986, 0.6178], ["N", 0.6901, 0.6311, 0.4661], ["O", 0.7053, 0.9271, 0.2206], ["O", 0.9703, 0.0149, 0.3568], ["O", 0.6212, 0.3469, 0.8241], ["Zr", 0.1256, 0.4491, 0.3709], ["O", 0.941, 0.4158, 0.3614], ["Zr", 0.1217, 0.3562, 0.7069], ["Zr", 0.809, 0.2126, 0.3539], ["O", 0.343, 0.005, 0.3164], ["Zr", 0.026, 0.6396, 0.5395], ["Al", 0.4111, 0.4143, 0.3827], ["H", 0.577, 0.9524, 0.2457], ["H", 0.4558, 0.6069, 0.2652], ["H", 0.0049, 0.0893, 0.2248], ["H", 0.2294, 0.7318, 0.254], ["H", 0.5502, 0.8861, 0.8778], ["H", 0.6457, 0.0335, 0.8647], ["H", 0.4875, 0.4811, 0.9095], ["H", 0.321, 0.6567, 0.9002]]}, "definitions": "The barrier for holes is the channel's valence edge less the insulator's, and that for electrons is the insulator's conduction edge less the channel's. By our own rule, the glass's valence edge passes over one filled level for every 20 anions, which in oxides usually puts it 0.2 to 0.7 eV under the highest, and with nitrogen can put it further. Its conduction edge passes over up to as many empty levels that are spread over fewer than ten atoms.", "run_times": ["r²SCAN and HSE06 on the channel in our DFT code, 2 runs (3 to 12 atoms): 17 to 235 s each on 16 vCPUs (AMD EPYC, Intel Xeon).", "melt, quench and vibrations of the glass with PET-MAD, 6 runs (114 atoms): 2,313 to 2,635 s each on 4 vCPUs (AMD EPYC).", "r²SCAN relaxation of the glass in our DFT code, 6 runs (114 atoms): 119 to 658 s each on 16 vCPUs (AMD EPYC).", "levels of the glass in our DFT code, once with HSE06 and twice with dielectric-dependent PBE0, 6 runs (114 atoms): 182 to 425 s each on 16 vCPUs (AMD EPYC, Intel Xeon).", "melt and quench of the film with PET-MAD, 16 runs (167 atoms): 1,622 to 3,018 s each on 4 vCPUs (AMD EPYC, Intel Xeon).", "relaxation of the sheet on the film with PET-MAD and D3, 16 runs (203 atoms): 505 to 821 s each on 4 vCPUs (AMD EPYC).", "r²SCAN+rVV10 relaxation of the stack in our DFT code, 16 runs (203 atoms): 122 to 221 s each on 16 vCPUs (AMD EPYC, Intel Xeon)."]}